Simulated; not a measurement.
{"formula": "Y3Ni5Al19", "space_group": "Cmcm", "property": "orbital make-up of the electronic states", "method": {"name": "r²SCAN, with Löwdin's projections of the states", "program": "our DFT code", "known_error": "In our tests on 61 crystals, our DFT code and VASP agreed within 0.05 eV on a centre and 1 point on a share nine times in ten, but another choice of orbitals often changes a share by 10 to 60% of itself, and typically moves a centre by 0.1 eV, or by 0.3 for an early metal's d and 0.7 for a metal's p."}, "notes": ["Our DFT code projects the states on free atoms' orbitals, made orthogonal by Löwdin's method, and our own script averages over energy, so counts and shares are approximate.", "A shell's centre is the mean energy of the middle 80% of its filled states, over all its element's atoms, and its marks are the means around their 10% and 90% points. Its count includes its share of the bonds, so a formally empty shell has one too.", "Energies are from the Fermi level, and states are counted down to −12 eV, or −17 for Y 4d and Al 3p. A shell may have gaps between its marks, so its centre is a mean and needn't be a level. Weight in a distant band can pull a mark far out, and the centre too.", "Densities of states are of both spins, and are converged to about 5%, except beside narrow peaks and in dips. Those at the Fermi level are averaged over about 0.1 eV, so beside a steep edge they take in its tail.", "The rest of the states lies in shells that aren't named, such as most elements' outer s, or in no orbital, as between the atoms. Most metals' empty p shells aren't projected on, so their neighbours' counts and shares take in part of that weight.", "The d shell of Y is wide enough to take in part of the neighbours' states, so its weight in the filled states and at the Fermi level can be too high."], "structure": {"cell": {"a": 4.049, "b": 15.885, "c": 26.903}, "sites": [["Y", "4c", 0, 0.1104, 0.25], ["Y", "8f", 0, 0.3332, 0.1351], ["Ni", "4c", 0, 0.4535, 0.25], ["Ni", "8f", 0, 0.1589, 0.5423], ["Ni", "8f", 0, 0.4463, 0.584], ["Al", "4c", 0, 0.3056, 0.25], ["Al", "8f", 0, 0.036, 0.6005], ["Al", "8f", 0, 0.0792, 0.7018], ["Al", "8f", 0, 0.0962, 0.0374], ["Al", "8f", 0, 0.1292, 0.1351], ["Al", "8f", 0, 0.266, 0.0284], ["Al", "8f", 0, 0.2781, 0.6932], ["Al", "8f", 0, 0.2917, 0.588], ["Al", "8f", 0, 0.4324, 0.031], ["Al", "8f", 0, 0.466, 0.6738]], "relaxed_in": "r²SCAN", "starting_structure": "a calculated one from the Materials Project"}, "values": {"filled_shells": {"Y 4d": {"electrons_per_atom": 2.5, "centre_eV": -2.51, "lower_mark_eV": -6.1, "upper_mark_eV": -0.6}, "Ni 3d": {"electrons_per_atom": 8.9, "centre_eV": -2.83, "lower_mark_eV": -4.0, "upper_mark_eV": -1.7}, "Al 3p": {"electrons_per_atom": 2.2, "centre_eV": -3.93, "lower_mark_eV": -8.1, "upper_mark_eV": -1.1}}, "states_at_the_fermi_level_per_eV_per_atom": 0.26, "mean_states_per_eV_per_atom_in_ranges_from_the_fermi_level": {"−1.5 to 0 eV": 0.34, "−0.3 to 0 eV": 0.23, "0 to 0.3 eV": 0.26, "0 to 1.5 eV": 0.34}, "shares_at_the_fermi_level_percent": {"Al 3p": 49, "Y 4d": 19, "Ni 3d": 13, "the rest": 18}, "states_at_the_fermi_level_per_eV_per_atom_of_its_element": {"Y 4d": 0.44, "Ni 3d": 0.19, "Al 3p": 0.18}}, "ground_state": {"method": "r²SCAN", "program": "our DFT code", "energy_above_hull_meV_per_atom": 7, "magnetic_order": "none"}, "notes_on_the_results": {"notes": ["Within 1.5 eV of the Fermi level the density of states, per eV and atom and averaged over about 0.1 eV, is highest (0.58) at the lower end of that range. Within 1.5 eV of the Fermi level it is lowest (0.22) at +0.30 eV."]}, "run_times": {"this_property": ["Our DFT code, r²SCAN single point with density of states (54 atoms, 243 k-points, 867-point k-mesh for the density of states): 7.4 min on 16 vCPUs (Intel Xeon)."]}}